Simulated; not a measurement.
{"formula": "K2S2O5", "space_group": "P2_1/m", "property": "band gap", "method": {"name": "HSE06, without phonons or spin–orbit coupling, but for the values that name the coupling", "program": "dft"}, "notes": ["Coordinates of k are in the reciprocal axes of the conventional cell."], "caution": "The crystal's structure or ground state is in some doubt; see the notes after the results.", "values": {"band_gap_eV": 4.75, "gap_type": "indirect", "valence_top_at": "zone-boundary point k = (0.5, 0, 0)", "conduction_bottom_at": "Γ", "least_direct_gap_eV": 4.8, "least_direct_gap_at": "Γ", "band_gap_with_spin_orbit_eV": 4.75}, "structure": {"cell": {"a": 6.989, "b": 6.154, "c": 7.522, "beta": 102.31}, "sites": [["K", "2e", 0.143, 0.25, 0.1706], ["K", "2e", 0.7144, 0.25, 0.4305], ["S", "2e", 0.1986, 0.25, 0.7384], ["S", "2e", 0.5292, 0.25, 0.8245], ["O", "2e", 0.1471, 0.25, 0.538], ["O", "4f", 0.1334, 0.0512, 0.8176], ["O", "4f", 0.4264, 0.5505, 0.2736]], "relaxed_in": "r²SCAN", "starting_structure": "a measured one from the Crystallography Open Database"}, "ground_state": {"method": "r²SCAN", "program": "dft", "energy_above_hull_meV_per_atom": 104, "band_gap_eV": 3.78, "magnetic_order": "none"}, "notes_on_the_results": {"notes": ["Spin–orbit coupling doesn't change the gap in r²SCAN on this structure, and so is taken not to change HSE06's.", "The remaining notes are on the crystal's structure and ground state.", "Learned potentials relaxed some other structures of this formula and put them higher, and DFT didn't calculate them, so one may still be lower."], "on_the_method": {"known_error": "In our tests on crystals other than halides to which it gave 4 to 6 eV, HSE06 missed 14 measured band gaps by 0.4 eV on average, nearly always too narrow, and 28 edges of absorption by as much, either way."}}, "run_times": {"this_property": ["HSE06 single point with band energies (18 atoms, 3×3×3 k-mesh, bands at 7 k-points): 20 s on 16 vCPUs (AMD EPYC).", "r²SCAN+SOC single point with band energies (18 atoms, 36 k-points, with a search for the band edges over many further k-points): 15 s on 16 vCPUs (AMD EPYC).", "Together these used 9.3 vCPU-minutes.", "Of these, the runs added for a study of the band edges with spin–orbit coupling (methods run: r²SCAN+SOC) used 4.0 vCPU-minutes.", "A calculation may also rest on runs that weren't added for it."]}}